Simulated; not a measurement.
{"material": "A free film of monoclinic (P2₁/c) HfO2 with (110) faces, 8 layers of cations thick, at its crystal's own lattice, with 1 × (NH3 taken up) on each face of the cell", "series": ["A free film of monoclinic (P2₁/c) HfO2 with (110) faces, 8 layers of cations thick, at its crystal's own lattice, with both faces ended alike. What changes is the ending.", "A free film of HfO2 with faces that come from the fluorite cube's {110}, 8 layers of cations thick, at its crystal's own lattice, with 1 × (NH3 taken up) on each face of the cell. What changes is the phase and its face.", "A free film of a compound in the phase monoclinic (P2₁/c) with (110) faces, 8 layers of cations thick, at its crystal's own lattice, with 1 × (NH3 taken up) on each face of the cell. What changes is the compound.", "A free film of monoclinic (P2₁/c) HfO2 with (110) faces, 8 layers of cations thick, at its crystal's own lattice, with n × (NH3 taken up) on each face of the cell. What changes is the number n."], "method": "Plane-wave PAW DFT in VASP 6.6.1, with static nuclei and a 600 eV cutoff, on a neutral periodic film of Hf16O32H6N2 with 14 Å of vacuum and a dipole correction. It was cut from the crystal's r²SCAN+rVV10 structure (indexed on a cell of 5.087, 5.183 and 5.249 Å at 90.0°, 99.3° and 90.0°), with a face of 5.249 × 7.262 Å at 96.5°. Energies are on a 2×1 k-mesh that is shifted off Γ. Levels are on a 2×2 one with Γ, which can miss a band's edge, and so are HSE06's energies, as differences from r²SCAN+rVV10's. One-shot HSE06 is HSE06's energy and levels on r²SCAN+rVV10's orbitals, without self-consistency. There is no vibrational energy, substrate or electrode. The learned potential PET-MAD, with an electrostatic term of ours, relaxed 792 arrangements of a face on 2 cuts of the crystal, with the inside held, and then 57 whole films. With its steps, r²SCAN+rVV10 relaxed 2 structures, and this is the lowest that keeps the phase. The others ended +0.14 eV from it. No larger cell was searched, and no other phase unless the film fell into it. Every atom was free, with no symmetry. The other functionals' values are single points on that structure and on its crystal's. By our own marks, a film keeps its phase if at most a twentieth of its middle layers' bonds break, as few are new, and as vectors they lie within 0.42 Å of the crystal's on average. A bond that moves by over 1.2 Å counts as broken.", "known_errors": ["r²SCAN+rVV10's adsorption energies of water, with no vibrations, against 10 heats measured on oxides' powders: 39% off on average (our mark is 25%), and 10 are too large in size; the changes between them are 59% off (mark 50%), and 26 of 33 go the right way. This missed our marks.", "r²SCAN+rVV10's adsorption energies of water and ammonia, with no vibrations, against 6 from thermal desorption off single faces of TiO2 and MgO: 24% off on average (our mark is 25%), and 5 are too large in size; the changes between them are 40% off (mark 50%), and 6 of 6 go the right way. This met our marks.", "r²SCAN+rVV10's surface energies with water, against 7 measured on powders: 62% off on average (our mark is 25%), and 0 are too large in size; the changes between them are 92% off (mark 50%), and 13 of 17 go the right way. This missed our marks.", "The crystals' ionisation energies in HSE06, one-shot or self-consistent, against 9 from photoemission on oxides and GaN: 7% off on average (our mark is 10%), and 3 are too large in size; the changes between them are 71% off (mark 50%), and 24 of 27 go the right way. This missed our marks.", "A search with twice the effort, from another seed, found a lower form, by over 0.02 J/m², in 3 of 34 films with an ending or moved ions that keep their phase. The largest gain was 0.09 J/m², or 8% of their mean surface energy.", "The records give the forms so found, but a film with no such start may have missed as much.", "With hydrogen on the faces, the levels depend on which of several nearly tied arrangements is lowest. In 33 of our first 94 watered films with several forms, those within 0.1 eV of each other differed by over 0.5 eV in the vacuum's step, and by up to 1.9 eV, or 30% of an ionisation energy.", "In PBEsol, Quantum ESPRESSO's energies for each area differ from VASP's by 1.1% on average, in 82 of our bare films.", "On average over the 348 of our bare HfO2 films that had both, one-shot HSE06 differs from self-consistent HSE06 by 0.3% in the energy for each area, +0.05 eV (+0.6%) in the ionisation energy and +0.13 eV (+2.5%) in the gap.", "Another code, our DFT code, with its own PAW files, puts the polar, antipolar and tetragonal crystals' r²SCAN+rVV10 energies over the monoclinic's within 2.1 meV per cation of VASP's, and within 3.5%."], "doubts": ["Some of these results are doubtful; see the notes after them."], "thickness_at_the_crystal's_density_nm": 1.44, "r²SCAN+rVV10_phase": "Of the 78 bonds that its middle has as cut, it has broken 0, and it has made 0 new. As vectors they lie 0.08 Å from the crystal's. The coordination there is 6.7. So it keeps its phase.", "energies": {"about": "The film's energy over that of its crystal and the gases, for the area of its two faces, so it's their mean. The cell takes up 2 NH3, as free molecules at 0 K.", "surface_energy_J_per_m2": {"r²SCAN+rVV10": 1.194, "r²SCAN": 1.026, "PBEsol": 0.884, "LDA": 0.918, "one-shot HSE06": 0.944, "spread_as_percent_of_the_main_value": 26}, "the_compound's_usual_phase": "monoclinic (P2₁/c)", "the_film's_energy_over_that_phase's_crystal_and_the_gases_meV_per_cation": {"r²SCAN+rVV10": 352.9, "r²SCAN": 303.1, "PBEsol": 261.1, "LDA": 271.2, "one-shot HSE06": 279.0}, "coverage": "2.64 × (NH3 taken up) per nm²", "energy_of_the_change_from_the_bare_film_eV": {"for": "each (NH3 taken up)", "r²SCAN+rVV10": -1.669, "r²SCAN": -1.505, "PBEsol": -1.528, "LDA": -1.894, "one-shot HSE06": -1.351, "methods_agree_on_the_sign": "yes"}}, "r²SCAN+rVV10_stress": {"about": "The film's stress beyond its crystal's, as the mean of its two faces. It's positive where a face would shrink, and x is along the cell's first axis.", "surface_stress_N_per_m": {"xx": -2.33, "yy": 0.78, "xy": -0.1}}, "levels_eV": {"the_top's_vacuum_over_the_bottom's": {"r²SCAN+rVV10": 0.0, "r²SCAN": 0.0, "PBEsol": 0.0, "LDA": 0.0}, "about_the_edges": "Against the vacuum beside each face. The film's own edges are its last filled and first empty levels, wherever in the film they lie. The crystal's edges are those of the bulk, placed by the mean potential at the middle layers' cations, so they leave out surface states and confinement.", "the_film's_own_edges": {"r²SCAN+rVV10": {"top": {"ionisation_energy": 4.79, "electron_affinity": 0.59}, "bottom": {"ionisation_energy": 4.79, "electron_affinity": 0.59}, "gap": 4.2}, "one-shot HSE06": {"top": {"ionisation_energy": 5.54, "electron_affinity": 0.59}, "bottom": {"ionisation_energy": 5.54, "electron_affinity": 0.59}, "gap": 4.95}}, "the_crystal's_edges": {"r²SCAN+rVV10": {"top": {"ionisation_energy": 4.86, "electron_affinity": 0.3}, "bottom": {"ionisation_energy": 4.86, "electron_affinity": 0.3}, "gap": 4.56}, "one-shot HSE06": {"top": {"ionisation_energy": 5.59, "electron_affinity": -0.16}, "bottom": {"ionisation_energy": 5.59, "electron_affinity": -0.16}, "gap": 5.75}}, "change_in_the_crystal's_ionisation_energy_from_the_bare_film_as_the_faces'_mean": {"r²SCAN+rVV10": -1.33, "one-shot HSE06": -1.34, "methods_agree_on_the_sign": "yes"}}, "r²SCAN+rVV10_structure": {"about": "Coordinations are Hoppe's effective ones, with their weighted bond lengths. An anion's charge is Bader's, with its hydrogens'. A face's anions are those down to 1.2 Å under its outer layer of cations.", "space_group_within_0.05_A": "P-1", "its_cut_leaves_two_like_faces": true, "the_crystal": {"coordination": 6.8, "bond_A": 2.125, "bader_charge_e": 2.65, "anions": ["4 O on 3 cations at 2.08 Å, -1.30 e", "4 O on 4 cations at 2.19 Å, -1.35 e"]}, "layers_of_cations_from_the_top": {"coordination": [5.8, 6.6, 6.7, 6.7, 6.7, 6.7, 6.6, 5.8], "bond_A": [2.083, 2.123, 2.118, 2.124, 2.124, 2.118, 2.123, 2.083], "bader_charge_e": [2.58, 2.64, 2.65, 2.65, 2.65, 2.65, 2.64, 2.58]}, "spacings_between_them_A": [1.267, 2.247, 1.43, 2.161, 1.43, 2.247, 1.267], "their_changes_from_the_crystal's_percent": [-15.8, 6.9, -4.9, 2.8, -4.9, 6.9, -15.8], "each_face's_anions_and_any_foreign_ones_inside": {"top": ["1 NH3 on 1 cation at 2.32 Å, +0.06 e", "1 O on 2 cations at 2.01 Å, -1.28 e", "4 O on 3 cations at 2.10 Å, -1.31 e"], "bottom": ["1 NH3 on 1 cation at 2.32 Å, +0.06 e", "1 O on 2 cations at 2.01 Å, -1.28 e", "4 O on 3 cations at 2.10 Å, -1.31 e"]}, "cell_A": [[5.249, 0.0, 0.0], [-0.822, 7.215, 0.0], [0.0, 0.0, 31.5]], "fractional_positions": {"H": "0.2332 0.1408 0.7774; 0.4457 0.3104 0.7601; 0.4098 0.1012 0.7354; 0.6165 0.7074 0.2646; 0.5806 0.4986 0.2397; 0.7935 0.6683 0.2226", "N": "0.3164 0.2025 0.7512; 0.7099 0.6062 0.2487", "O": "0.3681 0.5266 0.7042; 0.8915 0.5325 0.7042; 0.4857 0.9256 0.7019; 0.0071 0.0061 0.6910; 0.7383 0.2509 0.6618; 0.2582 0.3242 0.6409; 0.8895 0.7365 0.6376; 0.3889 0.7343 0.6342; 0.4650 0.0376 0.5932; 0.9666 0.0490 0.5913; 0.6080 0.4382 0.5883; 0.1215 0.5270 0.5682; 0.8174 0.7650 0.5465; 0.3326 0.8575 0.5263; 0.9770 0.2450 0.5232; 0.4791 0.2540 0.5214; 0.5471 0.5549 0.4786; 0.0491 0.5639 0.4768; 0.6934 0.9515 0.4737; 0.2086 0.0439 0.4535; 0.9050 0.2820 0.4317; 0.4185 0.3704 0.4116; 0.0597 0.7598 0.4087; 0.5613 0.7712 0.4067; 0.6376 0.0744 0.3657; 0.1370 0.0720 0.3624; 0.7678 0.4847 0.3591; 0.2876 0.5576 0.3382; 0.0193 0.8024 0.3089; 0.5407 0.8829 0.2981; 0.1349 0.2761 0.2958; 0.6582 0.2819 0.2957", "Hf": "0.0806 0.2996 0.6949; 0.1670 0.7542 0.6875; 0.6120 0.5036 0.6535; 0.6887 0.9744 0.6485; 0.1574 0.8052 0.5825; 0.2504 0.2745 0.5768; 0.6949 0.0178 0.5373; 0.7818 0.4895 0.5313; 0.2444 0.3194 0.4687; 0.3313 0.7911 0.4627; 0.7758 0.5344 0.4231; 0.8689 0.0037 0.4174; 0.3376 0.8341 0.3515; 0.4143 0.3050 0.3465; 0.8595 0.0544 0.3125; 0.9456 0.5090 0.3050"}}, "notes_on_the_results": {"doubts": ["The first empty level of the film lies so near the vacuum's that it may be a state of the vacuum."]}, "run_times": ["a crystal's r²SCAN+rVV10 relaxation in VASP, with steps from PET-MAD (12 atoms): 473 s on 16 vCPUs (AMD EPYC).", "a search of the faces with the learned potential PET-MAD, 7 runs (48 to 56 atoms): 143 to 567 s each on 16 vCPUs (AMD EPYC, Intel Xeon).", "a film's r²SCAN+rVV10 relaxation in VASP, with steps from PET-MAD, 3 runs (48 to 56 atoms): 497 to 759 s each on 16 vCPUs (AMD EPYC).", "relaxations with the learned potential PET-MAD, 4 runs (48 to 56 atoms): 19 to 52 s each on 8 vCPUs (AMD EPYC, Intel Xeon).", "a film's single points in VASP, in r²SCAN+rVV10, r²SCAN, PBEsol and the LDA, with Bader's charges by critic2, 2 runs (48 to 56 atoms): 765 to 893 s each on 16 vCPUs (AMD EPYC, Intel Xeon).", "a film's one-shot HSE06 single point in VASP, after one in r²SCAN+rVV10, 2 runs (48 to 56 atoms): 683 to 849 s each on 16 vCPUs (AMD EPYC).", "a crystal's single points in VASP, in r²SCAN+rVV10, r²SCAN, PBEsol and the LDA, with Bader's charges by critic2 (12 atoms): 161 s on 8 vCPUs (AMD EPYC).", "a crystal's one-shot HSE06 single point in VASP, after one in r²SCAN+rVV10, 2 runs (12 atoms): 135 to 168 s each on 8 vCPUs (AMD EPYC).", "a crystal's single points in VASP, in r²SCAN+rVV10, r²SCAN, PBEsol and the LDA, with Bader's charges by critic2 (12 atoms): 176 s on 16 vCPUs (AMD EPYC).", "a film's HSE06 single point in VASP, after one in r²SCAN+rVV10 (48 atoms): 2,405 s on 32 vCPUs (Intel Xeon).", "a crystal's HSE06 single point in VASP, after one in r²SCAN+rVV10 (12 atoms): 1,142 s on 32 vCPUs (AMD EPYC).", "a molecule's r²SCAN+rVV10 relaxation in VASP, and its single points in the other functionals (4 atoms): 344 s on 16 vCPUs (Intel Xeon)."]}